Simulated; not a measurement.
{"step": "AlH(hfac)* → AlH* + hfac*", "abbreviations": {"hfac": "hexafluoroacetylacetonate, C5HO2F6"}, "face": "Ir(111)", "about": "Part of a network of reactions for the thermal atomic layer deposition of Ir on itself. The slab was cut from the crystal at rev-vdW-DF2's lattice (a = 3.859 Å), and is 11.1 Å thick, with its lowest 67% of atoms held. In rev-vdW-DF2's tests of this slab with Cl, CO and an adatom, a finer k-mesh than the energies' moved an energy of adsorption by up to 0.02 eV (1.0%), a wider cell (where the site was the same) by 0.05 eV (2.3%), and more held layers by 0.06 eV (2.9%), where the percentages are of those energies' mean size.", "method": "Plane-wave PAW DFT in our DFT code. rev-vdW-DF2 made the structures and vibrations, from starts that learned potentials proposed, and r²SCAN+rVV10, optB88-vdW and RPBE are single points on those structures. optB88-vdW is close kin to rev-vdW-DF2, so their agreement shows little, and RPBE has no dispersion, so it binds large fragments too weakly. A star marks what is adsorbed. Each fragment is alone in its cell on a clean face, where a film that grows is crowded and rough. Energies are electronic, with no zero-point energy unless they say so. The slab is Ir150, with its lowest 100 atoms held, in a cell of 1.61 nm² by 30 Å, with a dipole correction. Its k-mesh is 2×2 shifted for structures and 3×3 shifted for energies, which are extrapolated from a Gaussian smearing of 0.2 eV. Each energy had a search for lower electronic states. rev-vdW-DF2's also tested for a magnet, and the other methods have spin only where it found one. Wavenumbers are with the slab held still, so by the reduced mass the stretch of a bond to one of its atoms is too low, by up to about half where that atom is much the lighter. Reactants and products are each at their lowest found, and apart, from runs that aren't among those timed here. Atoms count as bonded within 1.22 times the sum of their covalent radii plus 0.1 Å, and hollows of different stacking aren't told apart.", "search": "The learned potential PET-MAD began 32 scans, and refined the lowest, which it also tried at 24 other places. Another learned potential climbed from 32 copies of the lowest tops. A second search began from a low pose of AlH(hfac)* that DFT had relaxed. DFT tried 1 of the lowest paths, and a lower one may exist. Moves between sites and conformers are taken to be faster than the step. One calculator jumped between all these structures, which is the likely cause of any warning on its trajectory's energy.", "known_errors": ["Against 15 barriers of small molecules on Ru, Rh, Ir and NiAl, derived from measurements (three are those of functionals that match molecular beams, one of them RPBE), the mean absolute error was 0.41 eV (46% of the mean size) in rev-vdW-DF2, 0.50 (55%) in r²SCAN+rVV10, 0.35 (39%) in optB88-vdW and 0.16 (18%) in RPBE. On average rev-vdW-DF2 put the 7 from the gas 0.56 eV (77%) too low, the 5 splittings on the surface 0.29 eV (31%) too low and the 3 recombinations 0.28 eV (22%) too high. In rev-vdW-DF2, 29 differences between them of over 0.2 eV (0.87 on average) were 58% off, and 86% had the right sign. So rev-vdW-DF2 missed our pass mark (0.2 eV and 25%, with differences under 50% off and 85% right in sign). RPBE met it. Trends between faces are barely tested. No measured case had a halogen, a precursor or a large ligand, or was on Mo or a silicide.", "In all 26 whole reactions that were checked against tabulated enthalpies (of metal halides, carbonyls and RuO₄), all four methods put the way from the gaseous precursor to the film too far uphill, by a mean 1.6 to 1.9 eV a molecule (47% to 57% of the mean size). Their spread doesn't show this error, and how it's shared among the steps is unknown.", "A random 162 steps were searched again on PET-MAD alone, about three times as hard and from another seed. In rev-vdW-DF2 its top was over 0.1 eV lower (about 14% of a typical barrier) in 24, and that much higher in 11. Only 10 of the lower ones were converged saddles that lead to the products, and those were at most 0.5 eV lower.", "As a test of the program alone, VASP made r²SCAN+rVV10 single points on the same structures for 1099 steps of smaller fragments without spin. Its barriers differed from our DFT code's by a mean 0.004 eV (0.6% of their mean size), and by at most 0.03."], "outcome": "The top is a saddle that was converged on DFT's forces, with a negative curvature along its mode. DFT relaxations from its two sides gave the structures before and after it. Those could stop at 0.05 eV/Å, so either may be a shelf and no true minimum.", "top_above_the_reactants_eV": {"rev-vdW-DF2": 1.59, "r²SCAN+rVV10": 1.74, "optB88-vdW": 1.61, "RPBE": 1.76, "range": "0.17 eV, 10% of their mean size (0.15 eV without RPBE)"}, "reaction_energy_eV": {"rev-vdW-DF2": 1.38, "r²SCAN+rVV10": 1.46, "optB88-vdW": 1.43, "RPBE": 1.56, "range": "0.18 eV, 12% of their mean size (0.08 eV without RPBE)", "signs": "agree"}, "rates": {"about": "By transition-state theory, at kT/h over the highest in free energy of the top and the two sides, with no tunnelling, diffusion or count of equivalent paths. Where two fragments meet, a constant is per site, and is to be multiplied by both coverages. The adsorbate's atoms vibrate harmonically on a rigid slab, with imaginary modes and those under 50 cm⁻¹ raised to that, which understates the entropy of what is loosely bound.", "°C": [200, 300, 400], "forward": {"rev-vdW-DF2_zero_point_change_to_the_top_eV": -0.04, "rev-vdW-DF2_prefactor_over_the_top_at_300_°C_per_s": "3.4e+12", "log10_rate_constant_per_s": {"rev-vdW-DF2": [-4.0, -1.1, 1.0], "r²SCAN+rVV10": [-5.6, -2.4, -0.2], "optB88-vdW": [-4.2, -1.2, 0.9], "RPBE": [-5.8, -2.5, -0.3], "range": [1.8, 1.4, 1.3], "range_without_RPBE": [1.6, 1.3, 1.2]}}, "backward": {"rev-vdW-DF2_zero_point_change_to_the_top_eV": -0.01, "rev-vdW-DF2_prefactor_over_the_top_at_300_°C_per_s": "3.7e+12", "log10_rate_constant_per_s": {"rev-vdW-DF2": [10.4, 10.8, 11.1], "r²SCAN+rVV10": [9.6, 10.1, 10.5], "optB88-vdW": [10.8, 11.1, 11.3], "RPBE": [10.5, 10.9, 11.2], "range": [1.2, 1.0, 0.8], "range_without_RPBE": [1.2, 1.0, 0.8]}}}, "in_rev-vdW-DF2": {"apart": {"AlH(hfac)*": "Al to 3 Ir; H to 1 Ir; C to 1 Ir (×2); O to 1 Ir", "AlH*": "Al to 3 Ir", "hfac*": "O to 1 Ir; C to 1 Ir (×3); O to 2 Ir"}, "along_the_path": {"before": {"eV_against_the_top_on_the_structures_mesh": -1.15, "parting_Al1–O8_Å": 1.89, "bonded": "Al to 3 Ir; O to 1 Ir (×2); C to 1 Ir (×3)"}, "top": {"eV_against_the_top_on_the_structures_mesh": 0.0, "parting_Al1–O8_Å": 2.76, "bonded": "Al to 3 Ir; O to 1 Ir (×2); C to 1 Ir (×3)"}, "after": {"eV_against_the_top_on_the_structures_mesh": -0.09, "parting_Al1–O8_Å": 3.42, "bonded": "Al to 3 Ir; O to 1 Ir (×2); C to 1 Ir (×3)"}}, "at_the_top": {"bonds_to_the_slab_Å": {"Al1–Ir(s)": [2.45, 2.46, 3.0], "O3–Ir(s)": [2.08], "C4–Ir(s)": [2.22], "C5–Ir(s)": [2.16], "C7–Ir(s)": [2.19], "O8–Ir(s)": [2.03]}, "own_bonds_Å": {"Al1–H2": 1.58, "O3–C4": 1.34, "C4–C5": 1.46, "C5–C7": 1.49, "C7–O8": 1.38, "C7–C9": 1.54, "C9–F10": 1.35, "C9–F11": 1.35, "C9–F12": 1.36, "C4–C13": 1.54, "C13–F14": 1.36, "C13–F15": 1.35, "C13–F16": 1.35}, "bader_charge_e": 0.27, "bader_charges_e": {"Al1": 2.01, "O3": -0.97, "C4": 0.6, "C5": -0.08, "C7": 0.5, "O8": -0.98, "C9": 1.75, "F10": -0.64, "F11": -0.64, "F12": -0.61, "C13": 1.75, "F14": -0.63, "F15": -0.61, "F16": -0.64}, "work_function_eV": {"clean": 5.75, "with_it": 5.87}, "d_band_centre_of_the_bonded_atoms_when_clean_eV": -2.13, "largest_move_of_a_slab_atom_Å": 0.2, "wavenumbers_cm-1": "96i 56 61 63 65 68 81 113 169 181 185 204 230 245 299 304 336 377 387 403 421 448 469 481 502 514 547 569 606 649 690 727 781 802 920 969 991 1066 1080 1091 1104 1144 1175 1200 1244 1361 1913 3055", "structure_Å": "Al1 0.00 0.00 2.02; H2 0.01 0.10 3.60; O3 -2.33 -2.95 2.08; C4 -1.99 -4.24 2.20; C5 -0.65 -4.82 2.16; H6 -0.58 -5.81 2.63; C7 0.64 -4.09 2.08; O8 0.47 -2.72 1.97; C9 1.59 -4.40 3.24; F10 2.78 -3.78 3.11; F11 1.82 -5.73 3.36; F12 1.04 -3.98 4.41; C13 -2.97 -5.00 3.11; F14 -4.27 -4.75 2.80; F15 -2.79 -4.57 4.38; F16 -2.80 -6.34 3.11; Ir(s) -1.44 -0.11 0.04; Ir(s) 1.41 -0.11 0.02; Ir(s) -0.03 2.25 0.04; Ir(s) -2.75 -2.51 0.10; Ir(s) -1.45 -4.94 0.16; Ir(s) 1.34 -4.82 0.14; Ir(s) 0.05 -2.44 0.00"}}, "notes": ["Whatever has over nine atoms other than H is in a wider cell than the rest. Each energy is taken against its own cell's clean slab."], "doubts": ["Some of these results are doubtful; see the notes after them."], "notes_on_the_results": {"doubts": ["AlH(hfac)* is 0.40 eV higher in rev-vdW-DF2 in the lowest pose found with no bond past the usual limit."]}, "run_times": ["a search for a fragment's poses with the learned potential PET-MAD (166 atoms): 1,625 s on 16 vCPUs (AMD EPYC).", "a search for a step's saddles with the learned potential PET-MAD, 2 runs (166 atoms): 3,233 to 4,021 s each on 16 vCPUs (AMD EPYC, Intel Xeon).", "rev-vdW-DF2 search for a saddle and its ends in our DFT code, with the learned potential PET-MAD choosing the steps, 2 runs (166 atoms): 1,347 to 1,777 s each on 16 vCPUs (AMD EPYC, Intel Xeon).", "rev-vdW-DF2 relaxation of a slab in our DFT code (150 atoms): 177 s on 16 vCPUs (AMD EPYC).", "a run of our DFT code that needed more memory, 2 runs (150 to 166 atoms): 260 to 421 s each on 16 vCPUs (AMD EPYC).", "rev-vdW-DF2 single point on a slab in our DFT code, with a search for lower electronic states, 2 runs (150 to 166 atoms): 962 to 1,260 s each on 32 vCPUs (AMD EPYC, Intel Xeon).", "r²SCAN+rVV10 single point on a slab in our DFT code, with a search for lower electronic states, 2 runs (150 to 166 atoms): 475 to 990 s each on 16 vCPUs (AMD EPYC, Intel Xeon).", "optB88-vdW single point on a slab in our DFT code, with a search for lower electronic states, 2 runs (150 to 166 atoms): 189 to 542 s each on 16 vCPUs (AMD EPYC, Intel Xeon).", "RPBE single point on a slab in our DFT code, with a search for lower electronic states, 2 runs (150 to 166 atoms): 123 to 210 s each on 16 vCPUs (AMD EPYC).", "rev-vdW-DF2 single point on a slab in our DFT code, with a search for lower electronic states (150 atoms): 111 s on 16 vCPUs (AMD EPYC).", "searches for saddles and their ends with a learned potential, and not DFT (166 atoms): 14 s on one shared H100.", "rev-vdW-DF2 force constants of an adsorbate by finite differences in our DFT code, 3 runs (166 atoms): 1,584 to 2,274 s each on 16 vCPUs (AMD EPYC)."]}